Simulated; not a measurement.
{"step": "AlHCl* → AlH* + Cl*", "face": "RhAl(110)", "about": "Part of a network of reactions for the thermal atomic layer deposition of RhAl on itself. The slab was cut from the crystal at rev-vdW-DF2's lattice (a = 2.990 Å), and is 6.4 Å thick, with its lowest 50% of atoms held and Al and Rh outermost. In rev-vdW-DF2 it had the lowest surface energy of 8 endings of 5 low-index faces that aren't polar, each in its smallest cell, at chemical potentials midway between those of the film's equilibria with its two neighbouring solids. In rev-vdW-DF2's tests of this slab with Cl, CO and an adatom, a finer k-mesh than the energies' moved an energy of adsorption by up to 0.04 eV (2.3%), a wider cell (where the site was the same) by 0.009 eV (0.5%), and more held layers by 0.06 eV (3.7%), where the percentages are of those energies' mean size.", "method": "Plane-wave PAW DFT in our DFT code. rev-vdW-DF2 made the structures and vibrations, from starts that learned potentials proposed, and r²SCAN+rVV10, optB88-vdW and RPBE are single points on those structures. optB88-vdW is close kin to rev-vdW-DF2, so their agreement shows little, and RPBE has no dispersion, so it binds large fragments too weakly. A star marks what is adsorbed. Each fragment is alone in its cell on a clean face, where a film that grows is crowded and rough. Energies are electronic, with no zero-point energy unless they say so. The slab is Al32Rh32, with its lowest 32 atoms held, in a cell of 1.01 nm² by 22.5 Å, with a dipole correction. Its k-mesh is 2×2 shifted for structures and 3×3 for energies, which are extrapolated from a Gaussian smearing of 0.2 eV. Each energy had a search for lower electronic states. rev-vdW-DF2's also tested for a magnet, and the other methods have spin only where it found one. Wavenumbers are with the slab held still, so by the reduced mass the stretch of a bond to one of its atoms is too low, by up to about half where that atom is much the lighter. Reactants and products are each at their lowest found, and apart, from runs that aren't among those timed here. Atoms count as bonded within 1.22 times the sum of their covalent radii plus 0.1 Å, and hollows of different stacking aren't told apart.", "search": "The learned potential PET-MAD began 18 scans and 40 guesses with the bonds half made, and refined the lowest, which it also tried at 24 other places. Another learned potential climbed from 32 copies of the lowest tops. A second search began from a low pose of AlHCl* that DFT had relaxed, and DFT also tried pulling that apart. DFT tried 4 of the lowest paths, and a lower one may exist. Moves between sites and conformers are taken to be faster than the step. One calculator jumped between all these structures, which is the likely cause of any warning on its trajectory's energy.", "known_errors": ["Against 15 barriers of small molecules on Ru, Rh, Ir and NiAl, derived from measurements (three are those of functionals that match molecular beams, one of them RPBE), the mean absolute error was 0.41 eV (46% of the mean size) in rev-vdW-DF2, 0.50 (55%) in r²SCAN+rVV10, 0.35 (39%) in optB88-vdW and 0.16 (18%) in RPBE. On average rev-vdW-DF2 put the 7 from the gas 0.56 eV (77%) too low, the 5 splittings on the surface 0.29 eV (31%) too low and the 3 recombinations 0.28 eV (22%) too high. In rev-vdW-DF2, 29 differences between them of over 0.2 eV (0.87 on average) were 58% off, and 86% had the right sign. So rev-vdW-DF2 missed our pass mark (0.2 eV and 25%, with differences under 50% off and 85% right in sign). RPBE met it. Trends between faces are barely tested. No measured case had a halogen, a precursor or a large ligand, or was on Mo or a silicide.", "In all 26 whole reactions that were checked against tabulated enthalpies (of metal halides, carbonyls and RuO₄), all four methods put the way from the gaseous precursor to the film too far uphill, by a mean 1.6 to 1.9 eV a molecule (47% to 57% of the mean size). Their spread doesn't show this error, and how it's shared among the steps is unknown.", "A random 162 steps were searched again on PET-MAD alone, about three times as hard and from another seed. In rev-vdW-DF2 its top was over 0.1 eV lower (about 14% of a typical barrier) in 24, and that much higher in 11. Only 10 of the lower ones were converged saddles that lead to the products, and those were at most 0.5 eV lower.", "As a test of the program alone, VASP made r²SCAN+rVV10 single points on the same structures for 1099 steps of smaller fragments without spin. Its barriers differed from our DFT code's by a mean 0.004 eV (0.6% of their mean size), and by at most 0.03."], "outcome": "The top is a saddle that was converged on DFT's forces, with a negative curvature along its mode. DFT relaxations from its two sides gave the structures before and after it. Those could stop at 0.05 eV/Å, so either may be a shelf and no true minimum.", "top_above_the_reactants_eV": {"rev-vdW-DF2": 0.81, "r²SCAN+rVV10": 0.94, "optB88-vdW": 0.75, "RPBE": 1.01, "range": "0.26 eV, 30% of their mean size (0.19 eV without RPBE)"}, "reaction_energy_eV": {"rev-vdW-DF2": 0.67, "r²SCAN+rVV10": 0.74, "optB88-vdW": 0.64, "RPBE": 0.93, "range": "0.29 eV, 39% of their mean size (0.10 eV without RPBE)", "signs": "agree"}, "rates": {"about": "By transition-state theory, at kT/h over the highest in free energy of the top and the two sides, with no tunnelling, diffusion or count of equivalent paths. Where two fragments meet, a constant is per site, and is to be multiplied by both coverages. The adsorbate's atoms vibrate harmonically on a rigid slab, with imaginary modes and those under 50 cm⁻¹ raised to that, which understates the entropy of what is loosely bound.", "°C": [200, 300, 400], "forward": {"rev-vdW-DF2_zero_point_change_to_the_top_eV": -0.01, "rev-vdW-DF2_prefactor_over_the_top_at_300_°C_per_s": "2.2e+12", "log10_rate_constant_per_s": {"rev-vdW-DF2": [3.7, 5.3, 6.3], "r²SCAN+rVV10": [2.4, 4.2, 5.4], "optB88-vdW": [4.4, 5.8, 6.8], "RPBE": [1.6, 3.5, 4.8], "range": [2.8, 2.3, 2.0], "range_without_RPBE": [2.0, 1.6, 1.4]}}, "backward": {"rev-vdW-DF2_zero_point_change_to_the_top_eV": -0.01, "rev-vdW-DF2_prefactor_over_the_top_at_300_°C_per_s": "5.1e+12", "log10_rate_constant_per_s": {"rev-vdW-DF2": [11.3, 11.5, 11.7], "r²SCAN+rVV10": [10.7, 11.0, 11.3], "optB88-vdW": [11.6, 11.8, 12.0], "RPBE": [11.8, 12.0, 12.1], "range": [1.1, 1.0, 0.8], "range_without_RPBE": [0.9, 0.8, 0.7]}}}, "in_rev-vdW-DF2": {"apart": {"AlHCl*": "Al to 2 Al and 2 Rh; H to 1 Rh", "AlH*": "Al to 2 Al and 2 Rh", "Cl*": "Cl to 1 Al and 2 Rh"}, "along_the_path": {"before": {"eV_against_the_top_on_the_structures_mesh": -0.1, "parting_Al1–Cl2_Å": 2.29, "bonded": "Al to 2 Al and 2 Rh; Cl to 1 Al"}, "top": {"eV_against_the_top_on_the_structures_mesh": 0.0, "parting_Al1–Cl2_Å": 2.71, "bonded": "Al to 2 Al and 2 Rh; Cl to 1 Al"}, "after": {"eV_against_the_top_on_the_structures_mesh": -0.1, "parting_Al1–Cl2_Å": 3.43, "bonded": "Al to 2 Al and 2 Rh; Cl to 1 Al and 2 Rh"}}, "at_the_top": {"bonds_to_the_slab_Å": {"Al1–Rh(s)": [2.5, 2.5], "Al1–Al(s)": [2.75, 3.05], "Cl2–Al(s)": [2.36]}, "own_bonds_Å": {"Al1–Cl2": 2.71, "Al1–H3": 1.59}, "bader_charge_e": 0.37, "bader_charges_e": {"Al1": 1.81, "Cl2": -0.76, "H3": -0.68}, "work_function_eV": {"clean": 5.05, "with_it": 5.2}, "d_band_centre_of_the_bonded_atoms_when_clean_eV": -1.61, "largest_move_of_a_slab_atom_Å": 0.09, "wavenumbers_cm-1": "80i 42 136 136 220 300 413 484 1876", "structure_Å": "Al1 0.00 0.00 1.89; Cl2 2.20 -1.56 2.14; H3 -0.22 0.16 3.45; Al(s) 1.57 -1.10 -0.08; Al(s) -1.94 1.38 -0.02; Rh(s) 0.66 1.33 -0.13; Rh(s) -1.03 -1.07 -0.13"}}, "doubts": ["Some of these results are doubtful; see the notes after them."], "notes_on_the_results": {"doubts": ["AlHCl* is 0.61 eV higher in rev-vdW-DF2 in the lowest pose found with no bond past the usual limit."]}, "run_times": ["a search for a fragment's poses with the learned potential PET-MAD (67 atoms): 93 s on 16 vCPUs (AMD EPYC).", "a search for a step's saddles with the learned potential PET-MAD, 2 runs (67 atoms): 441 to 990 s each on 16 vCPUs (AMD EPYC, Intel Xeon).", "rev-vdW-DF2 search for a saddle and its ends in our DFT code, with the learned potential PET-MAD choosing the steps, 4 runs (67 atoms): 194 to 924 s each on 16 vCPUs (AMD EPYC, Intel Xeon).", "rev-vdW-DF2 relaxation of a slab in our DFT code (64 atoms): 21 s on 16 vCPUs (AMD EPYC).", "rev-vdW-DF2 single point on a slab in our DFT code, with a search for lower electronic states, 3 runs (64 to 67 atoms): 12 to 245 s each on 16 vCPUs (AMD EPYC).", "r²SCAN+rVV10 single point on a slab in our DFT code, with a search for lower electronic states, 2 runs (64 to 67 atoms): 55 to 86 s each on 16 vCPUs (AMD EPYC).", "optB88-vdW single point on a slab in our DFT code, with a search for lower electronic states, 2 runs (64 to 67 atoms): 19 to 30 s each on 16 vCPUs (AMD EPYC).", "RPBE single point on a slab in our DFT code, with a search for lower electronic states, 2 runs (64 to 67 atoms): 16 to 19 s each on 16 vCPUs (AMD EPYC).", "searches for saddles and their ends with a learned potential, and not DFT (67 atoms): 10 s on one shared H100.", "rev-vdW-DF2 force constants of an adsorbate by finite differences in our DFT code (67 atoms): 124 s on 16 vCPUs (AMD EPYC)."]}